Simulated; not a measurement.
{"formula": "Ce5V2O12", "space_group": "C2/m", "property": "a calculation that gave no result", "of": {"calculation": "relaxation and ground state"}, "method": {"name": "r²SCAN+U (U = 1 eV on Ce and 1 eV on V)", "program": "dft"}, "structure": {"cell": {"a": 12.668, "b": 5.932, "c": 7.429, "beta": 106.74}, "sites": [["Ce", "2a", 0, 0, 0], ["Ce", "4i", 0.3098, 0, 0.6576], ["Ce", "4i", 0.3112, 0, 0.1506], ["V", "4h", 0, 0.2377, 0.5], ["O", "4i", 0.0017, 0, 0.3084], ["O", "4i", 0.4985, 0, 0.6854], ["O", "8j", 0.1552, 0.2492, 0.0738], ["O", "8j", 0.1688, 0.2631, 0.5899]], "relaxed_in": null, "starting_structure": "a calculated one from the Alexandria database"}, "notes_on_the_results": {"notes": ["It was stopped before it finished."]}, "run_times": {"relaxation_and_ground_state": ["The learned potential PET-OMat, first guess at the structure, which DFT may not use (19 atoms): 12 s on 4 vCPUs (AMD EPYC).", "r²SCAN+U single point, 2 runs (19 atoms, 36 k-points, spin-polarised): 3.0 to 11 min each on 4 vCPUs.", "r²SCAN+U single point, 55 runs: from 80 s (19 atoms, 80 k-points, light settings) to 98 min (38 atoms, 48 k-points, spin-polarised, light settings) on 16 vCPUs, summing to 13 h.", "r²SCAN+U single point (38 atoms, 210 k-points, spin-polarised): 4.2 h on 32 vCPUs (Intel Xeon).", "r²SCAN+U search for the lowest filling of the orbitals, 2 runs (19 atoms, spin-polarised, light settings): 4.2 min (12 k-points) and 12 min (15 k-points) on 4 vCPUs (AMD EPYC).", "r²SCAN+U relaxation, with its SCF unconverged, 5 runs (spin-polarised): from 6.8 min (19 atoms, 180 k-points) to 43 min (19 atoms, 162 k-points, 4 steps) on 16 vCPUs, summing to 1.8 h.", "r²SCAN+U relaxation, with its SCF unconverged, 2 runs (38 atoms, 210 k-points, spin-polarised): 50 to 56 min each on 32 vCPUs (Intel Xeon).", "r²SCAN+U relaxation, 4 runs (19 atoms, spin-polarised): from 30 min (180 k-points, 6 steps) to 84 min (180 k-points, 11 steps) on 32 vCPUs, summing to 3.9 h.", "r²SCAN+U relaxation, 7 runs (19 atoms, spin-polarised): from 19 min (378 k-points, 2 steps) to 71 min (420 k-points, 6 steps) on 16 vCPUs, summing to 4.9 h.", "r²SCAN+U single point, with its SCF unconverged, 11 runs (spin-polarised): from 2.1 min (19 atoms, 80 k-points, light settings) to 47 min (38 atoms, 48 k-points, light settings) on 16 vCPUs, summing to 2.2 h.", "r²SCAN+U single point, with its SCF unconverged (38 atoms, 210 k-points, spin-polarised): 42 min on 32 vCPUs (Intel Xeon).", "r²SCAN+U relaxation, unfinished (38 atoms, 80 k-points, spin-polarised): 5.0 h on 32 vCPUs (Intel Xeon).", "r²SCAN+U relaxation, out of memory, 2 runs (38 atoms, 210 k-points, spin-polarised): 5 to 17 s each on 32 vCPUs.", "Together these used 843 vCPU-hours."]}}